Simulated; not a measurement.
{"formula": "TiNbCrMn", "space_group": "F-43m", "property": "plasma frequency and Fermi velocity", "method": {"name": "r²SCAN", "program": "The DFT code and BoltzTraP2 26.3.1", "known_error": "In our tests on 28 metals, its plasma frequencies missed the measured ones by 13% in the median and were mostly too high, most of all in the magnets Fe and FeSn, at 1.7 and 2.6 times the measured."}, "notes": ["BoltzTraP2 interpolated the bands from 120 irreducible k-points. The sums over the Fermi surface are at 300 K, without spin–orbit coupling. The plasma frequency is Drude's, unscreened. All electrons are taken to have one mean free path λ, which isn't calculated. Correlations that make electrons heavier are left out.", "These are the figures of the magnetic order that is given, and can change much with that order.", "The remaining notes are on the crystal's structure and ground state.", "r²SCAN puts the magnetic metals Cr, Fe and Co too low in energy beside many of their compounds, so one that has been made can seem unstable, most of all where that element is among its competing phases.", "r²SCAN can give a metal moments that are too large, or that the real one lacks, and can choose the wrong order."], "values": {"plasma_frequency_eV": 5.5, "rms_fermi_velocity_1e5_m_per_s": 4.2, "resistivity_times_mean_free_path_1e-16_ohm_m2": 7.31, "spin_polarisation_of_current_percent": -46}, "structure": {"cell": {"a": 6.118}, "sites": [["Ti", "4a", 0, 0, 0], ["Nb", "4b", 0.5, 0.5, 0.5], ["Cr", "4c", 0.25, 0.25, 0.25], ["Mn", "4d", 0.75, 0.75, 0.75]], "relaxed_in": "r²SCAN", "starting_structure": "a calculated one from the Alexandria database"}, "ground_state": {"method": "r²SCAN", "program": "dft", "energy_above_hull_meV_per_atom": 100, "magnetic_order": "ferrimagnetic"}, "notes_on_the_results": {"notes": ["The mean plasma frequency is 2.85 eV for the majority spin and 4.70 eV for the minority spin, which add in squares. In these sums the two spins have 0.14 and 0.80 states per eV and atom, with root-mean-square velocities of 5.66 and 3.89 × 10⁵ m/s. With one relaxation time, the current's spin polarisation is 46%, in favour of the minority spin."]}, "run_times": {"this_property": ["r²SCAN single point with band energies, 3 runs (4 atoms, 15×15×15 k-mesh, spin-polarised): from 31 s (bands at 120 k-points) to 56 s (bands at 320 k-points) on 4 vCPUs, summing to 2.0 min.", "BoltzTraP2, band interpolation and Boltzmann transport, 2 runs (4 atoms, 8 bands): 15 s (120 irreducible k-points) and 16 s (56 irreducible k-points) on 4 vCPUs (AMD EPYC).", "Together these used 10 vCPU-minutes."]}}